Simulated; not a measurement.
{"formula": "KAgPuCl6", "space_group": "P-31c", "property": "electric field gradients and quadrupole couplings", "method": {"name": "r²SCAN+U (U = 1 eV on Pu)", "program": "dft", "known_error": "In our tests on 74 crystals, none a known magnet or with a U, 83 quadrupole couplings lay typically 10% from the measured ones, but small ones can be far off, and in four salts with nearly degenerate d orbitals Fe's Mössbauer splittings were mostly 1.6 to 3 times too large."}, "notes": ["The gradients are for atoms at rest. Vzz is the tensor's principal value of largest size. A coupling is the size of eQVzz/h, for the isotope's tabulated quadrupole moment Q (Stone, IAEA, INDC(NDS)-0833, 2021).", "Spin–orbit coupling is left out, which can move the gradients at and beside Pu. In our tests it moved some heavy elements' by next to nothing, and Bi's in Bi₂Se₃ by over half.", "The remaining notes are on the crystal's structure and ground state.", "r²SCAN+U can choose the wrong magnetic order, or give one to a crystal that really has none."], "caution": "The crystal's structure or ground state is in some doubt; see the notes after the results.", "values": {"sites": {"K": {"Vzz_1e21_V_per_m2": -0.51, "asymmetry": 0.34, "isotope": "39K", "quadrupole_coupling_size_MHz": 0.744, "highest_NQR_line_MHz": 0.379}, "Ag": {"Vzz_1e21_V_per_m2": 1.23, "asymmetry": 0.4}, "Pu": {"Vzz_1e21_V_per_m2": null}, "Cl": {"Vzz_1e21_V_per_m2": -5.41, "asymmetry": 0.74, "isotope": "35Cl", "quadrupole_coupling_size_MHz": 10.7, "highest_NQR_line_MHz": 5.82}}}, "structure": {"cell": {"a": 6.904, "c": 13.748}, "sites": [["K", "2b", 0, 0, 0], ["Ag", "2c", "1/3", "2/3", 0.25], ["Pu", "2d", "2/3", "1/3", 0.25], ["Cl", "12i", 0.0153, 0.3661, 0.6401]], "relaxed_in": "r²SCAN+U (U = 1 eV on Pu)", "starting_structure": "a calculated one from the Alexandria database"}, "ground_state": {"method": "r²SCAN+U", "program": "dft", "energy_above_hull_meV_per_atom": 9, "magnetic_order": "ferromagnetic", "kind_of_order_is_decided_in_this_method": false}, "notes_on_the_results": {"notes": ["In 10²¹ V/m², Vzz comes out as −21.6 (asymmetry 0.29) at Pu. That isn't given as a value, since the f shell may be partly filled, and this calculation can't be relied on for which of its orbitals are filled.", "By Löwdin's projections, Cl's p orbital along the axis of Vzz holds 1.87 electrons, and the two across it 1.79 each on average. These counts move charge from anions to cations, so they compare only between sites with like neighbours, and to about 0.03 electron. In our tests an imbalance of under 0.2 electron followed the gradient poorly.", "The gradients are those of the magnetic state, whose order, uneven filling of the orbitals or slight distortion can give a site a gradient or an asymmetry that the structure's symmetry forbids. Where it makes a site's atoms differ, the largest is given. Vzz runs from −5.41 to −5.02 at Cl. An NQR line leaves out the hyperfine field of that order, which would split it.", "The remaining notes are on the crystal's structure and ground state.", "The ground state's moments on plutonium are the spins alone, without the orbital moments that spin–orbit coupling brings. The real moments on plutonium, and their order, may be quite different, or they may vanish.", "The magnetic order is undecided, since the lowest states are too close to rank with confidence.", "An order of the f orbitals strains the crystal by up to 1.3% and shifts atoms by up to 0.05 Å, which is averaged out in the structure that is given.", "The electrons with a U may settle in several states, and this is the lowest that a search found in this cell. An order of f orbitals can distort a crystal far more here than it really does."]}, "run_times": {"this_property": ["r²SCAN+U single point with electric field gradients (18 atoms, 75 k-points, spin-polarised): 65 s on 16 vCPUs (Intel Xeon).", "r²SCAN+U single point (18 atoms, 75 k-points, spin-polarised): 2.0 min on 16 vCPUs (Intel Xeon).", "Together these used 49 vCPU-minutes."]}}